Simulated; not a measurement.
{"formula": "GaGeTe3", "space_group": "Cmc2_1", "property": "relaxed structure and formation energy", "method": {"name": "r²SCAN+rVV10", "program": "dft", "known_error": "On layered crystals in our tests, it missed measured formation enthalpies by 0.08 eV per atom and volumes by 1.9% on average. Its competing phases and elements may have used any of our builds. Put on one zero, their energies agreed within 0.13 meV per atom in nine of ten, but about one magnetic run in fifty ended in another state."}, "notes": ["A learned potential took the relaxation's first steps, and DFT finished it. No distortion of lower symmetry was looked for, except any that an order of spins or orbitals brings, so the crystal may be unstable against one.", "The values with spin–orbit coupling rest on a further run, with no atom moved. All the others leave it out.", "The hull is built from a list of measured and predicted phases of these elements, in the same method. Most of those were relaxed by a learned potential and then loosely by DFT, which in a few left the potential's cell as it was.", "The states at the Fermi level are averaged over about 0.1 eV.", "A label such as Te1 counts that element's sites, in the structure's order.", "The formation energy is relative to α-Ga, diamond Ge and trigonal Te.", "Our list of phases has no other structure of this formula, so none was compared."], "caution": "Some of these results are doubtful; see the notes after them.", "structure": {"cell": {"a": 4.066, "b": 21.226, "c": 6.875}, "sites": [["Ga", "4a", 0, 0.123, 0], ["Ge", "4a", 0, 0.3356, 0.0663], ["Te", "4a", 0, 0.0975, 0.3694], ["Te", "4a", 0, 0.2297, 0.8081], ["Te", "4a", 0, 0.4383, 0.3393]], "relaxed_in": "r²SCAN+rVV10", "before_relaxation": {"source": "a calculated one from the Alexandria database", "space_group": "Cmc2_1", "cell": {"a": 4.024, "b": 22.763, "c": 6.987}, "sites": [["Ga", "4a", 0, 0.1272, 0], ["Ge", "4a", 0, 0.3361, 0.0663], ["Te", "4a", 0, 0.1006, 0.367], ["Te", "4a", 0, 0.2285, 0.8142], ["Te", "4a", 0, 0.432, 0.337]]}}, "values": {"formation_energy_eV_per_atom": -0.152, "energy_above_hull_meV_per_atom": 72, "cohesive_energy_eV_per_atom": 3.07, "band_gap_eV": 0.0, "states_at_fermi_level_per_eV_per_atom": 0.46, "unenhanced_sommerfeld_coefficient_mJ_per_K2_per_mol_of_atoms": 1.09, "density_g_per_cm3": 5.88, "volume_Å3_per_atom": 29.66, "magnetic_order": "none", "formation_energy_with_spin_orbit_eV_per_atom": -0.152, "band_gap_with_spin_orbit_eV": 0.0, "states_at_fermi_level_with_spin_orbit_per_eV_per_atom": 0.44, "dimensions_of_bonding": 2, "is_polar": true, "nearest_neighbours_Å": {"Ga–Te": 2.6, "Ge–Te": 2.83}, "neighbours": {"Ga": "4 Te (1 at 2.60, 1 at 2.62 and 2 at 2.65 Å) [GaTe₄ tetrahedron, angles 100 to 132°]", "Ge": "6 Te at 2.83 to 2.97 Å [GeTe₆ octahedron, angles 86 to 96°]", "Te1": "1 Ga at 2.60 Å and 2 Ge at 2.83 Å", "Te2": "1 Ga at 2.62 Å and 3 Ge (1 at 2.86 and 2 at 2.97 Å)", "Te3": "2 Ga at 2.65 Å and 1 Ge at 2.88 Å"}, "shortest_distances_of_other_pairs_Å": {"Ga–Ge": 3.71}, "lowest_mixture_of_other_formulas": [{"formula": "GeTe", "space_group": "R-3m", "share_of_atoms": 0.4, "formation_energy_eV_per_atom": -0.069, "structure_is_from": "Alexandria"}, {"formula": "Ga2Te5", "space_group": "I4/m", "share_of_atoms": 0.35, "formation_energy_eV_per_atom": -0.288, "structure_is_from": "the Materials Project"}, {"formula": "Ga2Te3", "space_group": "Cc", "share_of_atoms": 0.25, "formation_energy_eV_per_atom": -0.382, "structure_is_from": "the Materials Project"}], "energy_above_that_mixture_meV_per_atom": 72}, "notes_on_the_results": {"notes": ["In a separate calculation of its elastic constants at 0 K, a strain lowered the structure's energy, so it came out mechanically unstable. These values are for it undistorted.", "Through its 4 Te, Ga shares edges with 2 Ge, and corners with 2 Ga (Ga–Te–Ga 100°) and 3 Ge. Through its 6 Te, Ge shares edges with 2 Ga and 2 Ge, and corners with 3 Ga and 4 Ge (Ge–Te–Ge 136°).", "The strongest bonds, judged by their lengths, form layers, and the shortest contact between those is Te–Te at 3.95 Å.", "No moments survive from a start with parallel spins. The first, coarse run had moments, which died in the relaxation."]}, "run_times": {"relaxation_and_ground_state": ["The learned potential PET-MAD, first guess at the structure, which DFT may not use (10 atoms): 17 s on 4 vCPUs (AMD EPYC).", "r²SCAN+rVV10 single point, 2 runs (10 atoms): 16 s (135 k-points, light settings) and 20 s (36 k-points, spin-polarised) on 4 vCPUs (AMD EPYC).", "r²SCAN+rVV10 single point (10 atoms, 135 k-points, spin-polarised, light settings): 11 s on 16 vCPUs (AMD EPYC).", "r²SCAN+rVV10 relaxation, 3 runs (10 atoms): from 30 s (336 k-points, 7 steps) to 59 s (120 k-points, spin-polarised, 10 steps) on 16 vCPUs (AMD EPYC), summing to 2.2 min.", "r²SCAN+rVV10 single point with band energies (10 atoms, 144 k-points, bands at 168 k-points): 24 s on 16 vCPUs (AMD EPYC).", "r²SCAN+rVV10 single point with density of states (10 atoms, 100 k-points, 800-point k-mesh for the density of states): 18 s on 16 vCPUs (AMD EPYC).", "r²SCAN+rVV10+SOC single point with density of states (10 atoms, 100 k-points, 800-point k-mesh for the density of states): 70 s on 16 vCPUs (Intel Xeon).", "Together these used 71 vCPU-minutes."]}}